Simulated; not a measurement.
{"formula": "Ni4Pd15Au", "space_group": "P4/mmm", "property": "relaxed structure and formation energy", "method": {"name": "r²SCAN", "program": "dft", "known_error": "On magnetic metals in our tests, it missed measured formation enthalpies by 0.08 eV per atom and volumes by 2% on average. Its competing phases and elements may have used any of our builds. Put on one zero, their energies agreed within 0.13 meV per atom in nine of ten, but about one magnetic run in fifty ended in another state."}, "notes": ["A learned potential took the relaxation's first steps, and DFT finished it. No distortion of lower symmetry was looked for, except any that an order of spins or orbitals brings, so the crystal may be unstable against one.", "The values with spin–orbit coupling rest on a further run, with no atom moved and the spins started along c. All the others leave it out.", "The hull is built from a list of measured and predicted phases of these elements, in the same method. Most of those were relaxed by a learned potential and then loosely by DFT, which in a few left the potential's cell as it was.", "In our tests the cohesive energies of 22 transition metals missed by 0.4 eV per atom on average, and a compound carries its elements' errors in proportion.", "The states at the Fermi level are averaged over about 0.1 eV.", "A label such as Ni1 counts that element's sites, in the structure's order.", "The formation energy is relative to ferromagnetic fcc Ni, fcc Pd (ferromagnetic in r²SCAN, unlike the real metal; the moments lower that metal by about 10 meV per Pd atom) and fcc Au.", "Our list of phases has no other structure of this formula, so none was compared.", "r²SCAN can give a metal moments that are too large, or that the real one lacks, and can choose the wrong order."], "caution": "Some of these results are doubtful; see the notes after them.", "values": {"formation_energy_eV_per_atom": 0.003, "energy_above_hull_meV_per_atom": 32, "cohesive_energy_eV_per_atom": 4.17, "band_gap_eV": 0.0, "states_at_fermi_level_per_eV_per_atom": 1.0, "unenhanced_sommerfeld_coefficient_mJ_per_K2_per_mol_of_atoms": 2.36, "density_g_per_cm3": 11.68, "volume_Å3_per_atom": 14.42, "magnetic_order": "ferromagnetic", "kind_of_order_is_decided_in_this_method": false, "net_moment_μB_per_formula_unit": 8.9, "formation_energy_with_spin_orbit_eV_per_atom": 0.003, "band_gap_with_spin_orbit_eV": 0.0, "states_at_fermi_level_with_spin_orbit_per_eV_per_atom": 1.04, "dimensions_of_bonding": 3, "is_polar": false, "nearest_neighbours_Å": {"Ni–Pd": 2.68, "Pd–Pd": 2.7, "Pd–Au": 2.74}, "neighbours": {"Ni1 and Ni2": "12 Pd at 2.68 to 2.74 Å [cuboctahedron]", "Pd1": "4 Au at 2.74 Å and 8 Pd at 2.83 Å [cuboctahedron]", "Pd2, Pd3, Pd4 and Pd6": "8 Pd at 2.70 to 2.74 Å and 4 Ni at 2.71 to 2.74 Å [cuboctahedron]", "Pd5": "2 Ni at 2.68 Å, 8 Pd (2 at 2.71, 4 at 2.74 and 2 at 2.83 Å) and 2 Au at 2.83 Å [cuboctahedron]", "Au": "12 Pd (4 at 2.74 and 8 at 2.83 Å) [cuboctahedron]"}, "shortest_distances_of_other_pairs_Å": {"Ni–Ni": 3.79, "Au–Au": 3.87, "Ni–Au": 3.92}, "lowest_mixture_of_other_formulas": [{"formula": "NiPd3", "space_group": "P4/mmm", "share_of_atoms": 0.8, "formation_energy_eV_per_atom": -0.023, "structure_is_by_analogy": true}, {"formula": "Pd3Au", "space_group": "Pm-3m", "share_of_atoms": 0.2, "formation_energy_eV_per_atom": -0.055, "structure_is_from": "the Materials Project"}], "energy_above_that_mixture_meV_per_atom": 32}, "structure": {"cell": {"a": 3.871, "c": 19.247}, "sites": [["Ni", "2g", 0, 0, 0.2038], ["Ni", "2g", 0, 0, 0.4014], ["Pd", "1c", 0.5, 0.5, 0], ["Pd", "2e", 0, 0.5, 0.5], ["Pd", "2h", 0.5, 0.5, 0.2054], ["Pd", "2h", 0.5, 0.5, 0.4016], ["Pd", "4i", 0, 0.5, 0.1072], ["Pd", "4i", 0, 0.5, 0.3032], ["Au", "1a", 0, 0, 0]], "relaxed_in": "r²SCAN", "before_relaxation": {"source": "a calculated one from the Alexandria database", "space_group": "P4/mmm", "cell": {"a": 3.903, "c": 19.425}, "sites": [["Ni", "2g", 0, 0, 0.2045], ["Ni", "2g", 0, 0, 0.4029], ["Pd", "1c", 0.5, 0.5, 0], ["Pd", "2e", 0, 0.5, 0.5], ["Pd", "2h", 0.5, 0.5, 0.2056], ["Pd", "2h", 0.5, 0.5, 0.4016], ["Pd", "4i", 0, 0.5, 0.1076], ["Pd", "4i", 0, 0.5, 0.3034], ["Au", "1a", 0, 0, 0]]}}, "notes_on_the_results": {"notes": ["Opposed spins lay about as low or lower in the rougher runs, and that order may not have been relaxed in the structure by which parallel spins then gained, so the kind of order isn't decided.", "A distortion to a lower symmetry strains the crystal by up to 0.2% and shifts atoms by up to 0.03 Å, which is averaged out in the structure that is given."]}, "run_times": {"relaxation_and_ground_state": ["The learned potential PET-OMat, first guess at the structure, which DFT may not use (20 atoms): 4 s on 4 vCPUs (AMD EPYC).", "r²SCAN single point (20 atoms, 36 k-points, spin-polarised): 2.5 min on 4 vCPUs (Intel Xeon).", "r²SCAN single point, 30 runs (spin-polarised): from 44 s (20 atoms, 128 k-points, light settings) to 26 min (40 atoms, 512 k-points) on 16 vCPUs, summing to 91 min.", "r²SCAN single point, 2 runs (40 atoms, spin-polarised, light settings): 28 min (64 k-points) and 45 min (98 k-points) on 32 vCPUs (Intel Xeon).", "r²SCAN relaxation (20 atoms, 128 k-points, spin-polarised, 5 steps): 3.5 min on 16 vCPUs (Intel Xeon).", "r²SCAN single point (20 atoms, 128 k-points, light settings): 22 s on 4 vCPUs (Intel Xeon).", "r²SCAN single point, 7 runs (80 atoms, spin-polarised): from 4.4 min (32 k-points, light settings) to 25 min (256 k-points) on 16 vCPUs (Intel Xeon), summing to 79 min.", "r²SCAN single point (80 atoms, 256 k-points, spin-polarised): 17 min on 32 vCPUs (Intel Xeon).", "r²SCAN single point, with its SCF unconverged, 2 runs (40 atoms, spin-polarised, light settings): 6.3 min (64 k-points) and 9.6 min (98 k-points) on 16 vCPUs (Intel Xeon).", "r²SCAN relaxation (80 atoms, 32 k-points, spin-polarised, 4 steps): 5.7 min on 16 vCPUs (Intel Xeon).", "r²SCAN relaxation (80 atoms, 256 k-points, spin-polarised, 5 steps): 13 min on 32 vCPUs (Intel Xeon).", "r²SCAN single point with band energies, 2 runs (80 atoms, 256 k-points, bands at 37 k-points, spin-polarised): 22 to 26 min each on 16 vCPUs (Intel Xeon).", "r²SCAN single point with density of states (80 atoms, 24 k-points, 192-point k-mesh for the density of states, spin-polarised): 14 min on 16 vCPUs (Intel Xeon).", "r²SCAN+SOC single point with density of states (80 atoms, 24 k-points, 192-point k-mesh for the density of states): 29 min on 16 vCPUs (Intel Xeon).", "Together these used 132 vCPU-hours."]}}